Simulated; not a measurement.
{"formula": "AgAuZn6", "space_group": "P-6m2", "property": "electric field gradients and quadrupole couplings", "method": {"name": "r²SCAN", "program": "dft", "known_error": "These runs use's own PAW data, which differ from the ground state's."}, "notes": ["The gradients are for atoms at rest. Vzz is the tensor's principal value of largest size. A coupling is the size of eQVzz/h, for the isotope's tabulated quadrupole moment Q (Stone, IAEA, INDC(NDS)-0833, 2021). A site's number counts its element's sites in the structure's order.", "Spin–orbit coupling is left out, which can move the gradients at and beside Au. In our tests it moved some heavy elements' by next to nothing, and Bi's in Bi₂Se₃ by over half."], "caution": "Some of these results are doubtful; see the notes after them.", "values": {"sites": {"Ag": {"Vzz_1e21_V_per_m2": null}, "Au": {"Vzz_1e21_V_per_m2": -3.36, "asymmetry": 0.0, "Vzz_axis": "along c", "isotope": "197Au", "quadrupole_coupling_size_MHz": 44.5, "highest_NQR_line_MHz": 22.2}, "Zn1": {"Vzz_1e21_V_per_m2": 0.4, "asymmetry": 0.79, "isotope": "67Zn", "quadrupole_coupling_size_MHz": 1.17, "highest_NQR_line_MHz": 0.321}, "Zn2": {"Vzz_1e21_V_per_m2": 0.6, "asymmetry": 0.65, "isotope": "67Zn", "quadrupole_coupling_size_MHz": 1.77, "highest_NQR_line_MHz": 0.496}}}, "structure": {"cell": {"a": 5.571, "c": 4.4}, "sites": [["Ag", "1a", 0, 0, 0], ["Au", "1d", "1/3", "2/3", 0.5], ["Zn", "3j", 0.5035, 0.4965, 0], ["Zn", "3k", 0.8326, 0.1674, 0.5]], "relaxed_in": "r²SCAN", "starting_structure": "a calculated one from the Alexandria database"}, "ground_state": {"method": "r²SCAN", "program": "dft", "energy_above_hull_meV_per_atom": 15, "magnetic_order": "none"}, "notes_on_the_results": {"notes": ["In 10²¹ V/m², Vzz comes out as −0.19 (asymmetry 0.00) at Ag. That isn't given as a value, since it changes much with the k-points.", "At Au, a coarser mesh of k-points changes the gradient by 9%.", "By Löwdin's projections in the DFT code, Au's d orbitals hold 9.77 electrons, and dxy + dx²−y² − (dxz + dyz)/2 − dz² is +0.01, with z along the axis of Vzz. These counts move charge from anions to cations, so they compare only between sites with like neighbours, and to about 0.03 electron. A positive imbalance makes Vzz more positive, but uneven p orbitals, which aren't counted, often outweigh it.", "The gradient at Au is less sure than the known error says. Those of linear gold(I) were 11 to 38% too small, and those of square-planar gold(III) up to 1.9 mm/s off, most of all where the measured one is near zero.", "At Zn1 and Zn2, a coarser mesh of k-points may change the gradient by up to a quarter, or by 0.04 × 10²¹ V/m² where it is small."]}, "run_times": {"this_property": ["r²SCAN single point with electric field gradients (8 atoms, 4,275 k-points): 52 s on 4 vCPUs (Intel Xeon).", "r²SCAN single point with electric field gradients on a coarser k-mesh as a check (8 atoms, 2,160 k-points): 60 s on 4 vCPUs (Intel Xeon).", "r²SCAN single point (8 atoms, 891 k-points): 30 s on 4 vCPUs (AMD EPYC).", "Together these used 9.5 vCPU-minutes."]}}